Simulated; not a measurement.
{"formula": "Sr3MgSi2O8", "space_group": "P-3m1", "property": "elastic stiffness", "method": {"name": "r²SCAN, from the stresses under strains of about 1% with the atoms relaxed, at 0 K", "program": "dft", "known_error": "In our tests of r²SCAN on semiconductors and insulators without moments, the bulk modulus was typically 6% from the measured one (167 crystals), and the shear modulus 4%, mostly too high (57)."}, "notes": ["The constants are the independent ones, in Voigt's notation, with x along a and y in the plane of a and b.", "The first three moduli are a polycrystal's, as Hill's means of Reuss's and Voigt's bounds, and they give the sound speeds and the Debye temperature. The hydrostatic bulk modulus is a single crystal's, in the limit of zero pressure. The minimum conductivity is Cahill's estimate of what vibrations alone would carry in the same solid fully disordered, at high temperature, and isn't the crystal's.", "An elastically stable crystal can still have unstable vibrations.", "The remaining notes are on the crystal's structure and ground state.", "The gap in r²SCAN is typically 20 to 30% too narrow, by our tests."], "structure": {"cell": {"a": 5.449, "c": 6.925}, "sites": [["Sr", "1a", 0, 0, 0], ["Sr", "2d", "1/3", "2/3", 0.3419], ["Mg", "1b", 0, 0, 0.5], ["Si", "2d", "1/3", "2/3", 0.7775], ["O", "2d", "1/3", "2/3", 0.0075], ["O", "6i", 0.1733, 0.8267, 0.6841]], "relaxed_in": "r²SCAN", "starting_structure": "a calculated one from the Alexandria database"}, "values": {"bulk_modulus_GPa": 111, "shear_modulus_GPa": 69.9, "young_modulus_GPa": 173, "poisson_ratio": 0.24, "elastically_stable": true, "elastic_constants_GPa": {"C11": 202, "C12": 71.7, "C13": 41.7, "C33": 288, "C44": 58.4, "C14": -2.3}, "density_g_per_cm3": 4.4, "hydrostatic_bulk_modulus_GPa": 110, "bulk_modulus_bounds_GPa": [110, 111], "shear_modulus_bounds_GPa": [67.6, 72.2], "universal_anisotropy_index": 0.35, "bulk_over_shear_modulus": 1.59, "young_moduli_along_x_y_z_GPa": [174, 174, 276], "linear_compressibilities_along_x_y_z_per_TPa": [3.27, 3.27, 2.52], "longitudinal_sound_speed_km_per_s": 6.81, "transverse_sound_speed_km_per_s": 3.99, "mean_sound_speed_km_per_s": 4.42, "debye_temperature_K": 564, "minimum_lattice_thermal_conductivity_W_per_m_K": 1.5}, "ground_state": {"method": "r²SCAN", "program": "dft", "energy_above_hull_meV_per_atom": 6, "magnetic_order": "none"}, "notes_on_the_results": {"notes": ["The remaining notes are on the crystal's structure and ground state.", "The crystal lies 6 meV per atom above another structure of this formula, one from the Materials Project in space group C2/c."]}, "run_times": {"this_property": ["r²SCAN relaxation in a fixed cell for the elastic constants, 5 runs (14 atoms, 135 k-points): from 6 s (3 steps) to 17 s (4 steps) on 16 vCPUs, summing to 60 s."]}}